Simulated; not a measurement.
{"formula": "Cu2Te2O5Br2", "space_group": "P-4", "property": "band gap", "method": {"name": "HSE06, without phonons or spin–orbit coupling, but for the values that name the coupling", "program": "dft", "known_error": "In our tests on nine magnetic oxides of copper, HSE06's gap was always wider than the measured one, by 1.4 eV on average."}, "notes": ["Whether the gap is direct is judged in the zone of the magnetic cell, which is twice as large as the crystal's primitive cell and folds its bands.", "Excitations within a partly filled d shell can absorb light far below this gap.", "That is with the moments along c, and is only an estimate, since a magnet's band edges may be other states in the two methods.", "The remaining notes are on the crystal's structure and ground state.", "r²SCAN can choose the wrong magnetic order, or give one to a crystal that really has none."], "values": {"band_gap_eV": 2.81, "gap_type": "indirect", "least_direct_gap_eV": 2.86, "band_gap_with_spin_orbit_eV": 2.79, "sizes_of_the_largest_moments_within_atomic_spheres_μB": {"Cu": 0.71}}, "measured": ["Measured: ordered moment 0.478 μB (for Cu, 2 K, powder neutron diffraction)."], "structure": {"cell": {"a": 7.913, "c": 6.365}, "sites": [["Cu", "4h", 0.0329, 0.2205, 0.1522], ["Te", "4h", 0.1352, 0.3181, 0.6345], ["Br", "4h", 0.2613, 0.4145, 0.1806], ["O", "2g", 0, 0.5, 0.7517], ["O", "4h", 0.0334, 0.7456, 0.441], ["O", "4h", 0.065, 0.1688, 0.8557]], "relaxed_in": "r²SCAN", "starting_structure": "a measured one from the Crystallography Open Database"}, "ground_state": {"method": "r²SCAN", "program": "dft", "energy_above_hull_meV_per_atom": 0, "band_gap_eV": 1.26, "band_gap_with_spin_orbit_eV": 1.24, "magnetic_order": "antiferromagnetic"}, "notes_on_the_results": {"notes": ["The gap with spin–orbit coupling is HSE06's, less the 0.02 eV that the coupling takes from the gap in r²SCAN on this structure."]}, "run_times": {"this_property": ["HSE06 single point with band energies (44 atoms, 8 k-points, bands at 5 k-points, spin-polarised): 4.2 min on 32 vCPUs (AMD EPYC)."]}}